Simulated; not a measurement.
{"formula": "Mg3Pd3Ga8", "space_group": "Immm", "property": "plasma frequency and Fermi velocity", "method": {"name": "r²SCAN", "program": "The DFT code and BoltzTraP2 26.3.1", "known_error": "In our tests on 28 metals, its plasma frequencies missed the measured ones by 13% in the median and were mostly too high, most of all in the magnets Fe and FeSn, at 1.7 and 2.6 times the measured."}, "notes": ["BoltzTraP2 interpolated the bands from 2547 irreducible k-points. The sums over the Fermi surface are at 300 K, without spin–orbit coupling. The plasma frequency is Drude's, unscreened. All electrons are taken to have one mean free path λ, which isn't calculated. Correlations that make electrons heavier are left out."], "structure": {"cell": {"a": 4.116, "b": 9.439, "c": 12.616}, "sites": [["Mg", "2a", 0, 0, 0], ["Mg", "4i", 0, 0, 0.354], ["Pd", "2d", 0.5, 0, 0.5], ["Pd", "4h", 0, 0.2523, 0.5], ["Ga", "8l", 0, 0.2817, 0.1206], ["Ga", "8l", 0, 0.368, 0.3151]], "relaxed_in": "r²SCAN", "starting_structure": "a calculated one from the Alexandria database"}, "values": {"plasma_frequency_eV": 5.07, "rms_fermi_velocity_1e5_m_per_s": 7.82, "resistivity_times_mean_free_path_1e-16_ohm_m2": 15.6, "lowest_plasma_frequency_eV": 4.1, "highest_plasma_frequency_eV": 5.71, "resistivity_times_mean_free_path_along_best_axis_1e-16_ohm_m2": 12.3, "resistivity_times_mean_free_path_along_worst_axis_1e-16_ohm_m2": 23.0}, "ground_state": {"method": "r²SCAN", "program": "dft", "energy_above_hull_meV_per_atom": 60, "magnetic_order": "none"}, "notes_on_the_results": {"notes": ["The plasma frequency is 5.71 eV along a, 5.25 along b and 4.10 along c, with a root mean square of 5.07. On their own k-mesh, these sums have 0.28 states per eV and atom at the Fermi level.", "The resistivity times λ is 12.3 × 10⁻¹⁶ Ω m² along a, 14.9 along b and 23.0 along c, with a harmonic mean of 15.6."]}, "run_times": {"this_property": ["r²SCAN single point with band energies, 10 runs (14 atoms, 288 k-points): from 8 s (bands at 54 k-points) to 55 s (bands at 1,031 k-points) on 16 vCPUs, summing to 4.6 min.", "BoltzTraP2, band interpolation and Boltzmann transport, 5 runs (14 atoms, 9 bands): from 5 s (54 irreducible k-points) to 35 s (2,547 irreducible k-points) on 4 vCPUs (Intel Xeon), summing to 67 s.", "Together these used 78 vCPU-minutes."]}}